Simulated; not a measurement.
{"material": "amorphous B₀.₅Ga₀.₅O₁.₀₉N₀.₂₇ on 4H-SiC", "family": "amorphous insulators on GaN and silicon carbide", "design": {"channel": "4H-SiC", "host": "Ga", "guest": "B", "share": 0.5, "nitrogen": 0.2}, "what": "band alignment of amorphous B₀.₅Ga₀.₅O₁.₀₉N₀.₂₇ on 4H-SiC(0001)", "method": "The line-up is the mean of 10 stacks in r²SCAN, and the insulator's edges are the median of 6 vibrating cells in dielectric-dependent PBE0. All were quenched with the learned potential PET-MAD. The channel's edges are HSE06's, with spin–orbit coupling. The code is our DFT code, but for the channel's lattice and spin–orbit shift and the permittivity, which are VASP's. The interfaces are abrupt, with no interlayer. A stack has a gap if r²SCAN gives it over 0.3 eV at its one k-point. The others are averaged in, and the barriers are unsound if they are the majority. The optical permittivity is from r²SCAN in VASP.", "check_against_measurements": {"summary": "Barriers for holes were compared with 18 photoemission values from three groups, mostly of simple oxides on GaN. A change of insulator within one group's values was 0.63 eV off, against 1.03 eV for predicting no change, but among the metal oxides alone it was hardly better than predicting no change. Barriers for electrons failed the same check (1.6 eV off, no better than no change), and oxynitrides, the interface's own dipole and the other properties are unchecked.", "properties": {"barrier for holes": {"bar": "missed, with an error in a change of 0.63 eV, where 0.5 was allowed and predicting no change gives 1.03", "least_change_taken_as_resolved": "0.65 eV"}}, "failed": {"barrier for electrons": "an error in a change of 1.63 eV, against a bar of 0.50 and 1.60 for predicting no change"}}, "known_limit": "Against 12 measured cases on GaN and SiC, ten of this method's conduction edges were within about 0.8 eV, as often high as low. MgO's was about 3 eV too low, and that of an oxide of Al and Ti 1.5 eV too high. So a change in the barrier for electrons between insulators was no better than predicting none.", "caveats": ["By our own rule, a cell is partly crystallised if its cations' strongest Bragg peak is over half a perfect crystal's. Glassy ones have 0.15 to 0.4 of it, and some lie between.", "The hybrid's gaps of these glasses can miss those of real films by about 2 eV either way. Silica's is 9.9 eV against a measured 8.9 (Afanas'ev and Stesmans, 2000), and MgO's barriers on GaN are 2.3 eV for holes and 0.1 for electrons, against a measured 1.2 and 2.8 (Supardan and colleagues, 2019)."], "percent_of_stacks_with_a_gap": 90.0, "channel_gap_ev": 3.137, "values": {"electron_barrier_ev": 0.531, "hole_barrier_ev": 1.923, "insulator_gap_ev": 5.59, "density_g_cm3": 3.406, "optical_permittivity": 2.925}, "standard_errors_of_sampling": {"electron_barrier_ev": 0.219, "hole_barrier_ev": 0.232, "insulator_gap_ev": 0.134, "density_g_cm3": 0.035, "optical_permittivity": 0.028}, "partly_crystallised_but_counted_with_the_rest": {"stacks": "0 of 10", "cells_of_the_glass": "0 of 6"}, "definitions": "The barrier for holes is the channel's valence edge less the insulator's, and that for electrons is the insulator's conduction edge less the channel's. By our own rule, the glass's valence edge passes over one filled level for every 20 anions, which in oxides usually puts it 0.2 to 0.7 eV under the highest, and with nitrogen can put it further. Its conduction edge passes over up to as many empty levels that are spread over fewer than ten atoms.", "run_times": ["r²SCAN and HSE06 on the channel's crystal in our DFT code (8 atoms): 8 s on 16 vCPUs (Intel Xeon).", "melt, quench and vibrations of the glass with PET-MAD, 6 runs (132 atoms): 2,709 to 4,520 s each on 4 vCPUs (AMD EPYC).", "r²SCAN relaxation of the glass in our DFT code, 6 runs (132 atoms): 322 to 1,411 s each on 16 vCPUs (Intel Xeon).", "levels of the glass in our DFT code, once with HSE06 and twice with dielectric-dependent PBE0, 6 runs (132 atoms): 458 to 920 s each on 16 vCPUs (Intel Xeon).", "melt and quench of the insulator on the channel with PET-MAD, 10 runs (302 atoms): 1,261 to 3,010 s each on 16 vCPUs (AMD EPYC, Intel Xeon).", "r²SCAN relaxation of the stack in our DFT code, 10 runs (398 atoms): 265 to 809 s each on 16 vCPUs (Intel Xeon)."]}